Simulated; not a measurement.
{"formula": "Ti5Mn4Ag", "space_group": "P4/mmm", "property": "magnetocrystalline anisotropy and orbital moments", "method": {"name": "r²SCAN with spin–orbit coupling, in the projected form, by second variation, summed by tetrahedra", "program": "dft", "known_error": "On 20 ferromagnetic metals in our tests, given their measured structures and orders, it had the measured easy direction for 16 and the anisotropy constant within a factor of two for 10, but another order can reverse its sign. r²SCAN has no unique form for spins that can tilt. On 60 random magnets with small cells, in the DFT code but with smearing, older PAW data and coarser k-meshes, the spin–orbit part in its multicollinear form, which we trust less, differed from the projected form's by a median of 21%, and had the other sign for 6. In the projected form, second variation came within 10% of self-consistent runs for 56 of the 58 of those that had both."}, "notes": ["The anisotropy is for 0 K, and includes the dipolar energy. We haven't tested the orbital moments against measurements.", "An element's sites are numbered as they come in the structure.", "The remaining notes are on the crystal's structure and ground state.", "r²SCAN can give a metal moments that are too large, or that the real one lacks, and can choose the wrong order."], "caution": "The crystal's structure or ground state is in some doubt; see the notes after the results.", "structure": {"cell": {"a": 2.997, "c": 15.95}, "sites": [["Ti", "1a", 0, 0, 0], ["Ti", "2g", 0, 0, 0.1957], ["Ti", "2g", 0, 0, 0.3747], ["Mn", "2h", 0.5, 0.5, 0.0955], ["Mn", "2h", 0.5, 0.5, 0.289], ["Ag", "1d", 0.5, 0.5, 0.5]], "relaxed_in": "r²SCAN", "starting_structure": "a calculated one from the Alexandria database"}, "values": {"anisotropy_constant_MJ_per_m3": -0.084, "anisotropy_energy_meV_per_magnetic_atom": -0.019, "easy_plane_at_right_angles_to": "c", "direction_is_clear_of_the_k_point_error": true, "spin_magnetisation_T": 0.18, "orbital_moments_μB": {"spins along c": {"Ti1": -0.01, "Ti2": -0.009, "Ti3": -0.005, "Mn1": 0.01, "Mn2": 0.01}, "spins along a": {"Ti1": -0.01, "Ti2": -0.009, "Ti3": -0.004, "Mn1": 0.011, "Mn2": 0.008}}}, "ground_state": {"method": "r²SCAN", "program": "dft", "energy_above_hull_meV_per_atom": 12, "magnetic_order": "ferrimagnetic", "kind_of_order_is_decided_in_this_method": false}, "notes_on_the_results": {"notes": ["Spin–orbit coupling is added to the collinear state by second variation. In r²SCAN the spin moments within atomic spheres are Ti1 −0.89, Ti2 −0.62, Ti3 −0.28, Mn1 2.30, Mn2 0.67 μB. The magnetic atoms are taken to be those of Mn1 and Mn2.", "The spins lie in the plane at right angles to c. Along c they cost 0.0189 meV per magnetic atom more, so K = −0.084 MJ/m³, to within about 0.031 from the k-points and how they are summed.", "In meV per magnetic atom, the energy along a less that along c is made of +0.0056 from spin–orbit coupling in second variation with smearing, −0.0140 from removing the smearing and −0.0105 from the dipolar fields between the atoms (without a sample's shape). Half the change in each element's spin–orbit energy is Ti +0.0042, Mn +0.0040, Ag −0.0024. That splits what two elements cause together equally between them, and would add up to the first part if second order were exact. The shares leave out what removing the smearing adds, so they are at best a rough guide to which element causes the anisotropy.", "Orbital moments are means over a site's atoms, projected on orthogonalised (Löwdin) atomic orbitals, in second variation, and positive where parallel to the atom's spin.", "The anisotropy field 2|K|/M would be 1.21 T, but no field, magnetic hardness or energy product is given as a value where μ₀M is under 0.2 T.", "The dipolar part is summed over the spin density of the run without spin–orbit coupling. It leaves out each atom's field on itself, taking an atom to be all the points that lie nearest to it. With touching spheres as the atoms, it would be −0.0104 meV per magnetic atom, in place of −0.0105.", "In its projected form, r²SCAN sees the spin density only along the direction that is being tested, so a tilt of the spins away from that direction has no exchange field.", "The finest k-mesh has 4,056 points. The directions' energies are summed on it by tetrahedra, which have no smearing but converge more slowly with the k-mesh. The density, the spin and orbital moments and the elements' shares have a Gaussian smearing of 0.1 eV. The PAW data and the cutoff, of 528 eV, are the defaults of the DFT code.", "The remaining notes are on the crystal's structure and ground state.", "The magnetic order is undecided, since the lowest states are too close to rank with confidence."]}, "run_times": {"this_property": ["r²SCAN single point (10 atoms, 507 k-points, spin-polarised): 75 s on 4 vCPUs (Intel Xeon).", "NumPy and SciPy, dipolar sum over the spin density: 10 s on 4 vCPUs (Intel Xeon).", "r²SCAN single point with force-theorem magnetic anisotropy, continued from the converged state (10 atoms, 507 k-points, 4,056-point k-mesh for the non-self-consistent bands, spin-polarised): 7.4 min on 4 vCPUs (Intel Xeon).", "Together these used 35 vCPU-minutes."]}}